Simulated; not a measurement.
{"formula": "AgGaAl", "space_group": "P3m1", "property": "orbital make-up of the electronic states", "method": {"name": "r²SCAN, with Löwdin's projections of the states", "program": "our DFT code", "known_error": "In our tests on 61 crystals, our DFT code and VASP agreed within 0.05 eV on a centre and 1 point on a share nine times in ten, but another choice of orbitals often changes a share by 10 to 60% of itself, and typically moves a centre by 0.1 eV, or by 0.3 for an early metal's d and 0.7 for a metal's p."}, "notes": ["Our DFT code projects the states on free atoms' orbitals, made orthogonal by Löwdin's method, and our own script averages over energy, so counts and shares are approximate.", "A shell's centre is the mean energy of the middle 80% of its filled states, over all its element's atoms, and its marks are the means around their 10% and 90% points. Its count includes its share of the bonds, so a formally empty shell has one too.", "Energies are from the Fermi level, and states are counted down to −12 eV, or −17 for Ga 4s, Ga 4p and Al 3p. A shell may have gaps between its marks, so its centre is a mean and needn't be a level. Weight in a distant band can pull a mark far out, and the centre too.", "Densities of states are of both spins, and are converged to about 5%, except beside narrow peaks and in dips. Those at the Fermi level are averaged over about 0.1 eV, so beside a steep edge they take in its tail.", "The rest of the states lies in shells that aren't named, such as most elements' outer s, or in no orbital, as between the atoms. Most metals' empty p shells aren't projected on, so their neighbours' counts and shares take in part of that weight."], "structure": {"cell": {"a": 3.003, "c": 6.401}, "sites": [["Ag", "1a", 0, 0, 0], ["Ga", "1b", "1/3", "2/3", 0.3387], ["Al", "1c", "2/3", "1/3", 0.6719]], "relaxed_in": "r²SCAN", "starting_structure": "a calculated one from the Alexandria database"}, "values": {"filled_shells": {"Ag 4d": {"electrons_per_atom": 9.7, "centre_eV": -5.68, "lower_mark_eV": -6.9, "upper_mark_eV": -4.3}, "Ga 4s": {"electrons_per_atom": 1.2, "centre_eV": -5.92, "lower_mark_eV": -10.3, "upper_mark_eV": -1.3}, "Ga 4p": {"electrons_per_atom": 2.2, "centre_eV": -4.1, "lower_mark_eV": -8.8, "upper_mark_eV": -0.7}, "Al 3p": {"electrons_per_atom": 2.2, "centre_eV": -4.34, "lower_mark_eV": -8.7, "upper_mark_eV": -0.8}}, "states_at_the_fermi_level_per_eV_per_atom": 0.25, "mean_states_per_eV_per_atom_in_ranges_from_the_fermi_level": {"−1.5 to 0 eV": 0.31, "−0.3 to 0 eV": 0.24, "0 to 0.3 eV": 0.23, "0 to 1.5 eV": 0.29}, "shares_at_the_fermi_level_percent": {"Ga 4p": 33, "Al 3p": 28, "Ga 4s": 10, "Ag 4d": 6, "the rest": 22}, "states_at_the_fermi_level_per_eV_per_atom_of_its_element": {"Ag 4d": 0.046, "Ga 4s": 0.076, "Ga 4p": 0.24, "Al 3p": 0.21}}, "ground_state": {"method": "r²SCAN", "program": "our DFT code", "energy_above_hull_meV_per_atom": 35, "magnetic_order": "none"}, "notes_on_the_results": {"notes": ["Within 1.5 eV of the Fermi level the density of states, per eV and atom and averaged over about 0.1 eV, is highest (0.37) at −0.75 eV. Within 1.5 eV of the Fermi level it is lowest (0.22) at +0.10 eV."]}, "run_times": {"this_property": ["Our DFT code, r²SCAN single point with density of states (3 atoms, 1,176 k-points, 6,250-point k-mesh for the density of states): 26 s on 4 vCPUs (AMD EPYC)."]}}